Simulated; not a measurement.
{"formula": "Cu2GaAlTe4", "space_group": "I-42m", "property": "surface energy and band edges", "of": {"face": "(1 1 0)", "terminations": ["GaAlTe2, with Cu2Te2 at 2.11 Å beneath it as cut", "Cu2Te2, with GaAlTe2 at 2.11 Å beneath it as cut"]}, "method": {"name": "r²SCAN+rVV10 on a slab", "program": "dft"}, "notes": ["The cut breaks 3.9 Cu–Te (2.55 Å), 2.0 Al–Te (2.64 Å) and 2.0 Ga–Te (2.65 Å) bonds per nm², for the two new faces together.", "The slab's two sides differ, so its energy and stress are their means, and any pair of numbers is in the order of the terminations.", "The slab is bare and stoichiometric. A learned potential (PET-OMat) chose its cut.", "The values leave out spin–orbit coupling.", "The remaining notes are on the crystal's structure and ground state.", "r²SCAN+rVV10 puts Cu's and Ag's filled d levels too high, so such a compound's gap is typically 0.6 to 1.1 eV too narrow, and can close.", "With spin–orbit coupling a gap in r²SCAN+rVV10 is usually too narrow, so it needn't be nearer the real one than the gap without."], "caution": "Some of these results are doubtful; see the notes after them.", "structure": {"cell": {"a": 5.981, "c": 12.055}, "sites": [["Cu", "4d", 0, 0.5, 0.25], ["Ga", "2a", 0, 0, 0], ["Al", "2b", 0, 0, 0.5], ["Te", "8i", 0.2496, 0.2496, 0.3683]], "relaxed_in": "r²SCAN+rVV10", "starting_structure": "a calculated one from the Alexandria database", "slab": {"atoms": 40, "thickness_A": 21.1, "surface_cell": {"a": 7.36, "b": 7.36, "gamma": 109.9}}}, "values": {"mean_surface_energy_J_per_m2": null, "ionisation_energy_eV": null, "electron_affinity_eV": null}, "ground_state": {"method": "r²SCAN+rVV10", "program": "dft", "energy_above_hull_meV_per_atom": 9, "magnetic_order": "none"}, "notes_on_the_results": {"notes": ["As cut, the slab has an electric field inside, from a polar cut or from charge that passes between its sides, and it wasn't relaxed. Another termination of this face needn't have one. Such a field tilts a slab's levels, and makes its energy depend on its thickness. So its figures are unreliable, and none is given as a value."], "on_the_method": {"known_error": "None applies, since it gives no value."}}, "run_times": {"this_property": ["The learned potential PET-OMat, first guess at the structure, which DFT may not use (8 atoms): 11 s on 4 vCPUs (Intel Xeon).", "The learned potential PET-OMat, screening and relaxations of candidate slabs, 4 runs (at most 128 atoms): from 49 s (1 face) to 6.0 min (13 faces) on 16 vCPUs (AMD EPYC), summing to 8.9 min.", "r²SCAN+rVV10 relaxation in a fixed cell, 12 runs (cell with vacuum): from 17 s (32 atoms, 16 k-points, 2 steps) to 6.0 min (64 atoms, 21 k-points, 6 steps) on 16 vCPUs, summing to 24 min.", "r²SCAN+rVV10 single point, 30 runs: from 11 s (8 atoms, 1,024 k-points) to 9.1 min (64 atoms, 50 k-points, cell with vacuum) on 16 vCPUs, summing to 57 min.", "r²SCAN+rVV10 single point, 5 runs: from 13 s (8 atoms, 128 k-points) to 37 s (8 atoms, 165 k-points) on 4 vCPUs (Intel Xeon), summing to 2.2 min.", "r²SCAN+rVV10 single point with band energies, 3 runs (cell with vacuum): from 45 s (32 atoms, 25 k-points, bands at 28 k-points) to 7.7 min (96 atoms, 9 k-points, bands at 14 k-points) on 16 vCPUs (Intel Xeon), summing to 13 min.", "r²SCAN+rVV10 single point with band energies, 2 runs (8 atoms, bands at 1 k-point): 7 s (75 k-points) and 17 s (5×5×5 k-mesh) on 4 vCPUs (Intel Xeon).", "HSE06 single point with band energies (8 atoms, 75 k-points, bands at 2 k-points): 35 s on 16 vCPUs (AMD EPYC).", "HSE06 single point, 5 runs (cell with vacuum): from 79 s (24 atoms, 9 k-points) to 16 min (48 atoms, 8 k-points) on 16 vCPUs (Intel Xeon), summing to 45 min.", "Together these used 39 vCPU-hours.", "These runs were for 7 cuts of its faces together."]}}